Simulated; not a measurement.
{"formula": "K5InO4", "space_group": "Pmmn", "property": "spin–orbit splittings at the band edges", "method": {"name": "r²SCAN with spin–orbit coupling", "program": "dft", "known_error": "In our tests on 11 semiconductors with no atom heavier than tellurium, r²SCAN's split-off energies were typically 5% under the measured ones (in Carrier and Wei, arXiv:cond-mat/0403409), while its gaps are usually too narrow, and its spin splittings have had only one test against measurement (Sakano et al., arXiv:1205.3005)."}, "notes": ["The bands, and so the gap, were made self-consistent with spin–orbit coupling, with no atom moved.", "The crystal has an inversion, which with time reversal keeps every level twofold, so no band's spins are split.", "Coordinates of k are in the reciprocal axes of the conventional cell.", "The remaining notes are on the crystal's structure and ground state.", "The gap of an oxide of Zn, Cd, In or tetravalent Sn in r²SCAN is often half the real one."], "caution": "The crystal's structure or ground state is in some doubt; see the notes after the results.", "structure": {"origin_choice": 2, "cell": {"a": 8.092, "b": 8.352, "c": 6.226}, "sites": [["K", "2a", 0.25, 0.25, 0.1678], ["K", "8g", 0.0127, 0.5588, 0.2599], ["In", "2b", 0.25, 0.75, 0.7865], ["O", "4e", 0.25, 0.5362, 0.9657], ["O", "4f", 0.5298, 0.25, 0.3905]], "relaxed_in": "r²SCAN", "starting_structure": "a calculated one from the Alexandria database"}, "values": {"r²SCAN_gap_without_the_coupling_eV": 2.3, "r²SCAN_gap_with_the_coupling_eV": 2.3, "valence_top_at": "zone-boundary point k = (0.5, 0.5, 0)", "conduction_bottom_at": "Γ", "valence_spin_splitting_meV": 0, "valence_spin_splitting_coefficient_α_eV_Å": 0, "conduction_spin_splitting_meV": 0, "conduction_spin_splitting_coefficient_α_eV_Å": 0}, "ground_state": {"method": "r²SCAN", "program": "dft", "energy_above_hull_meV_per_atom": 13, "magnetic_order": "none"}, "notes_on_the_results": {"notes": ["Without the coupling, neither edge is a threefold level that lies clear of the other bands, so no split-off energy is given.", "The remaining notes are on the crystal's structure and ground state.", "The crystal lies 13 meV per atom above another structure of this formula, one from the Materials Project in space group P-1."]}, "run_times": {"this_property": ["r²SCAN+SOC single point with band energies (20 atoms, 24 k-points, with a search for the band edges over many further k-points): 26 s on 16 vCPUs (Intel Xeon)."]}}